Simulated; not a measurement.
{"formula": "Ba2Ca(BO3)2", "space_group": "C2/m", "property": "point defect", "of": {"defect": "Be on B's site"}, "method": {"name": "r²SCAN supercell at one k-point, searched from several starting structures in PBEsol, corrected for its size, and set against HSE06's band edges", "program": "VASP 6.6.1, with our DFT code for the band edges and the permittivity, and pydefect 0.10.1 for the correction", "known_error": "Twenty-four acceptors' levels were 0.26 eV from measured ones on average, and mostly too deep, and localised holes were up to 0.8 eV too deep; formation energies were 0.5 eV off for Schottky and Frenkel pairs, nearly all in halides, and a like calculation of neutral oxygen vacancies was 0.8 eV off."}, "notes": ["Charges from +1 to −1 were calculated, in a supercell of 66 atoms whose images lie 9.7 Å apart. There, at one mean-value k-point, away from Γ, VASP relaxed eight defect structures with PBEsol, and then, with r²SCAN, the best at each charge that the defect held. A relaxation stops, often at its first step in the second functional, once it is predicted to gain under 4 meV more in the first or 8 meV in the second, and that gain is counted. One that runs out of steps may have up to 50 meV left. The size correction (after Kumagai and Oba) uses a static permittivity of 10.9 to 13.0 by axis.", "The remaining notes are on the crystal's structure and ground state.", "The gap in r²SCAN is typically 20 to 30% too narrow, by our tests."], "caution": "Some of these results are doubtful; see the notes after them.", "values": {"host_band_gap_eV": 5.9, "stable_charges": [0, -1], "further_charges_may_be_stable": true, "transition_levels": [{"charges": "0/-1", "above_valence_band_eV": 1.57, "below_conduction_band_eV": 4.33, "kind": "hole localised at the defect"}], "formation_energy_with_fermi_level_at_valence_band_top_eV": {"+1": 1.08, "0": 0.93, "-1": 2.5}, "formation_energy_with_fermi_level_in_mid_gap_eV": -0.44, "growth_for_these_energies": {"favours_the_defect": "most", "chemical_potentials_from_elements_at_0_K_eV": {"Be": -4.95, "B": -6.57}, "in_equilibrium_with": ["O₂ gas at 1000 K and 1 bar", "solid CaO from the Materials Project", "solid BaBeO₂ from our own calculations"]}, "unpaired_electrons": {"0": 1, "-1": 0}, "capture_of_a_carrier": {"charge_before": 0, "captures": "electron", "zero_phonon_line_eV": 4.32, "relaxation_energy_eV": 1.24, "mean_phonon_energy_meV": 65, "huang_rhys_factor": 19.1, "classical_barrier_to_nonradiative_capture_eV": 1.92, "emission_peak_if_radiative_eV": 3.09, "emission_width_at_300_K_eV": 0.72}}, "structure": {"cell": {"a": 9.674, "b": 5.446, "c": 6.64, "beta": 119.52}, "sites": [["Ba", "4i", 0.2115, 0, 0.6843], ["Ca", "2a", 0, 0, 0], ["B", "4i", 0.4371, 0, 0.2449], ["O", "4i", 0.2771, 0, 0.1763], ["O", "8j", 0.0176, 0.2805, 0.2733]], "relaxed_in": "r²SCAN", "starting_structure": "a measured one from the Crystallography Open Database"}, "ground_state": {"method": "r²SCAN", "program": "our DFT code", "energy_above_hull_meV_per_atom": 0, "magnetic_order": "none"}, "notes_on_the_results": {"notes": ["Aligned by the mean electrostatic potential, HSE06's valence-band top lies 0.82 eV below r²SCAN's, and its conduction-band bottom 0.34 eV above r²SCAN's, whose gap is 4.73 eV with the supercell's settings. Unless it is said below, a deep level stays put while those edges move, so its depth changes by that edge's shift.", "At the level (0/−1) the hole is localised on a pair of O that were 2.67 Å apart. Its energy is taken from the orbital that it empties, in the distorted cell with that orbital filled, since r²SCAN would spread it out, and moves with the valence-band top from r²SCAN to HSE06. It isn't known whether the defect can turn positive, since no starting structure put a second hole into the first one's distortion.", "At a charge of −1, it has 3 O at 1.54 Å, where B had 3 O at 1.39 Å. At a charge of 0 the defect has the localised hole. It is shared by two O, which close from 2.67 to 2.39 Å and hold 53% and 36% of its orbital.", "At a charge of +1 it or the atoms near it can rearrange, but the best such structure that was found misses being stable by 0.14 eV where it comes nearest: it has 3 O at 1.42 to 1.55 Å, where B had 3 O at 1.39 Å, and lies 0.4 Å off the site, and two O have formed a bond of 1.55 Å.", "At a charge of 0 the defect can capture an electron from the conduction-band bottom, which frees 4.32 eV. The atoms then move, by 3.3 amu^½ Å in mass-weighted distance, and give 1.24 eV to phonons, so the emission peaks at 3.09 eV. Of that relaxation, 0.44 eV is the correction for the cell's size, mostly for the ions' polarisation beyond it. The motion and its forces are only those within the cell. By the forces that set off that motion, the phonons' mean energy is 65 meV, and so the Huang–Rhys factor is 19. That makes the band 0.67 eV wide at half its height in the cold, and 0.72 eV at 300 K. The two states' parabolas cross 1.9 eV up, which is the classical barrier to capture without light. Any error in HSE06's gap passes into these energies. Stiff modes rule the phonons' mean energy, so the Huang–Rhys factor is a lower bound. In our tests in GaN, this method's emission peaks were 0.15 to 0.9 eV too low.", "By this method a hole also traps itself in the perfect crystal, by 0.69 eV, so no more than the rest of its depth binds it to the defect.", "O₂ is taken as no richer than at 1000 K and 1 bar, and all else is at 0 K. With the Fermi level less than 3.39 eV below the conduction-band bottom its energy is below zero, so it would form until it had pushed the Fermi level back.", "Only the nearest neighbours are listed, so longer bonds may be left out. HSE06 often makes so wide a gap too narrow, by a few tenths of an eV or, in the widest, by over 2 eV, so levels may lie further from one edge or both than is given, and one just inside the true gap may be missed. The edges' error also passes into the formation energies of charged states, and of those with a shallow or localised carrier."]}, "run_times": {"this_property": ["Our DFT code, r²SCAN single point (11 atoms, 60 k-points): 13 s on 4 vCPUs (AMD EPYC).", "Our DFT code, HSE06 single point (11 atoms, 36 k-points): 19 s on 16 vCPUs (AMD EPYC).", "Our DFT code, r²SCAN single point with band energies (11 atoms, 135 k-points, bands at 4 k-points): 17 s on 4 vCPUs (AMD EPYC).", "Our DFT code, r²SCAN DFPT Γ-point phonons, permittivity and Born charges with their ground state (11 atoms, 60 k-points, further k-points of its own for the field's response): 18 s on 16 vCPUs (AMD EPYC).", "pydefect, finite-size charge corrections, 13 runs: 2 to 6 s each on 4 vCPUs (AMD EPYC), summing to 42 s.", "Its runs, timed or not, include those on the perfect crystal, and any on an element, but not those behind its hull of competing phases."]}}